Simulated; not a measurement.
{"formula": "BaAu2O4", "space_group": "I4_1/a", "property": "band gap", "method": {"name": "HSE06, without phonons or spin–orbit coupling, but for the values that name the coupling", "program": "dft", "known_error": "In our one test on a compound with trivalent Cu, Ag or Au, the mixed-valent AgO, HSE06's gap was a few tenths of an eV narrower than the measured one, though it often overstates other metals' gaps between d levels."}, "notes": ["If this gap lies between the filled and the empty d levels of Au, excitations within that shell can absorb light far below it.", "HSE06's band edges were sought on its k-mesh, at points where the ground state's bands lie at or near their edges, and where its own levels pointed to a narrower gap. So a place that symmetry doesn't fix is usually taken from those bands, and is only rough.", "The change that spin–orbit coupling makes to the gap is from HSE06 made self-consistent with it.", "Coordinates of k are in the reciprocal axes of the conventional cell."], "structure": {"origin_choice": 2, "cell": {"a": 6.473, "c": 10.268}, "sites": [["Ba", "4a", 0, 0.25, 0.125], ["Au", "8d", 0, 0, 0.5], ["O", "16f", 0.1488, 0.0153, 0.329]], "relaxed_in": "r²SCAN", "starting_structure": "a measured one from the Crystallography Open Database"}, "values": {"band_gap_eV": 3.1, "gap_type": "indirect, but nearly direct", "valence_top_at": "Γ", "conduction_bottom_at": "near k = (0, 0, 0.5)", "least_direct_gap_eV": 3.13, "least_direct_gap_at": "Γ", "band_gap_with_spin_orbit_eV": 3.02, "gap_type_with_spin_orbit": "direct, or nearly so", "least_direct_gap_with_spin_orbit_eV": 3.02}, "ground_state": {"method": "r²SCAN", "program": "dft", "energy_above_hull_meV_per_atom": 0, "band_gap_eV": 1.84, "band_gap_with_spin_orbit_eV": 1.75, "magnetic_order": "none"}, "notes_on_the_results": {"notes": ["In hindsight, the test on AgO probably shows no error of HSE06's."]}, "run_times": {"this_property": ["HSE06 single point with band energies, 2 runs (14 atoms): 17 s (16 k-points, bands at 1 k-point) and 40 s (4×4×4 k-mesh, bands at 2 k-points) on 16 vCPUs (AMD EPYC).", "HSE06+SOC single point with band energies (14 atoms, 16 k-points, bands at 1 k-point): 1.8 min on 16 vCPUs (AMD EPYC).", "Together these used 45 vCPU-minutes."]}}